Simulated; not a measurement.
{"formula": "Nb3SBr7", "space_group": "P3m1", "property": "point defect", "of": {"defect": "Cl on Br's site", "site": ["Br", "3d", 0.8308, 0.1692, 0.7324]}, "method": {"name": "r²SCAN+rVV10 supercell at one k-point, searched from several starting structures in PBEsol, corrected for its size, and set against HSE06's band edges", "program": "VASP 6.6.1, with our DFT code for the band edges and the permittivity, and pydefect 0.10.1 for the correction"}, "notes": ["Charges from +2 to −2 were calculated, in a supercell of 55 atoms whose images lie 9.5 Å apart. There, at one mean-value k-point, away from Γ, VASP relaxed 17 defect structures with PBEsol, and then, with r²SCAN+rVV10, the best at each charge that the defect held. A relaxation stops, often at its first step in the second functional, once it is predicted to gain under 4 meV more in the first or 8 meV in the second, and that gain is counted. One that runs out of steps may have up to 50 meV left. The size correction (after Kumagai and Oba) uses a static permittivity of 5.2 to 9.4 by axis. Of three sites it is on the one that is lowest at a charge of 0, by 0.10 and 0.12 eV in PBEsol. Its other charges were started only there, and on another site its levels may differ.", "Br₂ and Cl₂ are taken as no richer than at 1000 K and 1 bar, and all else is at 0 K.", "An electron that might trap itself beside it wasn't sought. Only the nearest neighbours are listed, so longer bonds may be left out."], "caution": "The crystal's structure or ground state is in some doubt; see the notes after the results.", "values": {"host_band_gap_eV": 1.6, "stable_charges": [0], "transition_levels": [], "formation_energy_with_fermi_level_at_valence_band_top_eV": {"0": 0.06}, "formation_energy_with_fermi_level_in_mid_gap_eV": 0.06, "growth_for_these_energies": {"favours_the_defect": "most", "chemical_potentials_from_elements_at_0_K_eV": {"Cl": -1.81, "Br": -1.08}, "in_equilibrium_with": ["solid Nb₃SCl₇ (structure by analogy)"]}}, "structure": {"cell": {"a": 7.114, "c": 6.32}, "sites": [["Nb", "3d", 0.1347, 0.8653, 0], ["S", "1a", 0, 0, 0.2729], ["Br", "1b", "1/3", "2/3", 0.7775], ["Br", "3d", 0.5017, 0.4983, 0.2283], ["Br", "3d", 0.8308, 0.1692, 0.7324]], "relaxed_in": "r²SCAN+rVV10", "starting_structure": "a calculated one from the Materials Project"}, "ground_state": {"method": "r²SCAN+rVV10", "program": "our DFT code", "energy_above_hull_meV_per_atom": 0, "magnetic_order": "none"}, "notes_on_the_results": {"notes": ["Aligned by the mean electrostatic potential, HSE06's valence-band top lies 0.35 eV below r²SCAN+rVV10's, and its conduction-band bottom 0.31 eV above r²SCAN+rVV10's, whose gap is 0.94 eV with the supercell's settings. Unless it is said below, a deep level stays put while those edges move, so its depth changes by that edge's shift.", "The defect is neutral at every Fermi level, with no level in the gap.", "At a charge of 0, it has 2 Nb at 2.43 Å, where Br had 2 Nb at 2.55 Å.", "The remaining notes are on the crystal's structure and ground state.", "At its size, the gap in r²SCAN+rVV10 is typically 20 to 40% too narrow, by our tests, and can be under half the real one."], "on_the_method": {"known_error": "This sort of defect wasn't checked systematically, but donors' levels deeper than 0.1 eV were 0.4 eV from measured ones on average, and anion vacancies' 0.6 eV; formation energies were 0.5 eV off for Schottky and Frenkel pairs, nearly all in halides, and a like calculation of neutral oxygen vacancies was 0.8 eV off."}}, "run_times": {"this_property": ["Our DFT code, r²SCAN single point, 2 runs (11 atoms): 9 s (48 k-points) and 15 s (162 k-points) on 4 vCPUs (AMD EPYC).", "Our DFT code, r²SCAN single point with band energies (11 atoms, 5×5×5 k-mesh, bands at 75 k-points): 10 s on 16 vCPUs (AMD EPYC).", "Our DFT code, r²SCAN single point with band energies (11 atoms, 5×5×5 k-mesh, bands at 29 k-points): 16 s on 4 vCPUs (AMD EPYC).", "Our DFT code, HSE06 single point with band energies (11 atoms, 80 k-points, bands at 1 k-point): 41 s on 16 vCPUs (AMD EPYC).", "Our DFT code, r²SCAN single point with band energies (11 atoms, 80 k-points, bands at 4 k-points): 9 s on 4 vCPUs (AMD EPYC).", "Our DFT code, r²SCAN DFPT Γ-point phonons, permittivity and Born charges with their ground state (11 atoms, 5×5×5 k-mesh, further k-points of its own for the field's response): 40 s on 16 vCPUs (AMD EPYC).", "pydefect, finite-size charge corrections, 12 runs: 2 to 3 s each on 4 vCPUs (AMD EPYC), summing to 32 s.", "Its runs, timed or not, include those on the perfect crystal, and any on an element, but not those behind its hull of competing phases."]}}